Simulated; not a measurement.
{"formula": "LiPuBr6", "space_group": "C2/m", "property": "electric field gradients and quadrupole couplings", "method": {"name": "r²SCAN+rVV10", "program": "dft", "known_error": "In our tests on 74 crystals, none a known magnet or with a U, 83 quadrupole couplings lay typically 10% from the measured ones, but small ones can be far off, and in four salts with nearly degenerate d orbitals Fe's Mössbauer splittings were mostly 1.6 to 3 times too large."}, "notes": ["The gradients are for atoms at rest. Vzz is the tensor's principal value of largest size. A coupling is the size of eQVzz/h, for the isotope's tabulated quadrupole moment Q (Stone, IAEA, INDC(NDS)-0833, 2021). A site's number counts its element's sites in the structure's order.", "Spin–orbit coupling is left out, which can move the gradients at and beside Pu. In our tests it moved some heavy elements' by next to nothing, and Bi's in Bi₂Se₃ by over half.", "The gradients are those of the magnetic state, whose order, uneven filling of the orbitals or slight distortion can give a site a gradient or an asymmetry that the structure's symmetry forbids. Where it makes a site's atoms differ, the largest is given. An NQR line leaves out the hyperfine field of that order, which would split it.", "The remaining notes are on the crystal's structure and ground state.", "A partly filled 5f shell has several states in r²SCAN, and a calculation can end in one that is up to 0.1 eV per atom above the lowest, with another gap and another ranking of the magnetic orders.", "r²SCAN puts the filled 5f levels of plutonium too high and the empty ones too low, so the real gap may be much wider than r²SCAN's, as it was by 1.5 to 2 eV in our tests of three dioxides.", "r²SCAN+rVV10 can choose the wrong magnetic order, or give one to a crystal that really has none."], "caution": "The crystal's structure or ground state is in some doubt; see the notes after the results.", "structure": {"cell": {"a": 6.747, "b": 11.501, "c": 6.71, "beta": 110.48}, "sites": [["Li", "2a", 0, 0, 0], ["Pu", "2d", 0, 0.5, 0.5], ["Br", "4i", 0.2577, 0, 0.7381], ["Br", "8j", 0.2501, 0.1624, 0.2453]], "relaxed_in": "r²SCAN+rVV10", "starting_structure": "a calculated one from the Alexandria database"}, "values": {"sites": {"Li": {"Vzz_1e21_V_per_m2": 0.102, "asymmetry": 0.06, "isotope": "7Li", "quadrupole_coupling_size_MHz": 0.099, "highest_NQR_line_MHz": 0.05}, "Pu": {"Vzz_1e21_V_per_m2": null}, "Br1": {"Vzz_1e21_V_per_m2": 20.6, "asymmetry": 0.09, "Vzz_axis": "along its bonds to Li and Pu", "isotope": "79Br", "quadrupole_coupling_size_MHz": 154, "highest_NQR_line_MHz": 76.9}, "Br2": {"Vzz_1e21_V_per_m2": 17.6, "asymmetry": 0.45, "Vzz_axis": "towards a neighbouring Pu", "isotope": "79Br", "quadrupole_coupling_size_MHz": 131, "highest_NQR_line_MHz": 67.9}}}, "ground_state": {"method": "r²SCAN+rVV10", "program": "dft", "energy_above_hull_meV_per_atom": 84, "magnetic_order": "antiferromagnetic"}, "notes_on_the_results": {"notes": ["In 10²¹ V/m², Vzz comes out as +5.16 (asymmetry 0.57) at Pu. That isn't given as a value, since the f shell may be partly filled, and this calculation can't be relied on for which of its orbitals are filled.", "By Löwdin's projections, Br1's p orbital along the axis of Vzz holds 1.63 electrons, and the two across it 1.79 each on average; Br2's p orbital along the axis of Vzz holds 1.63 electrons, and the two across it 1.81 each on average. These counts move charge from anions to cations, so they compare only between sites with like neighbours, and to about 0.03 electron. In our tests an imbalance of under 0.2 electron followed the gradient poorly.", "The remaining notes are on the crystal's structure and ground state.", "The ground state's moments on plutonium are the spins alone, without the orbital moments that spin–orbit coupling brings. The real moments on plutonium, and their order, may be quite different, or they may vanish."]}, "run_times": {"this_property": ["r²SCAN+rVV10 single point with electric field gradients (16 atoms, 96 k-points, spin-polarised): 2.3 min on 16 vCPUs (Intel Xeon).", "r²SCAN+rVV10 single point (16 atoms, 96 k-points, spin-polarised): 1.8 min on 16 vCPUs (Intel Xeon).", "Together these used 66 vCPU-minutes."]}}